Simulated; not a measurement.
{"formula": "Bi4O4ICl3", "space_group": "P4mm", "property": "band gap", "method": {"name": "HSE06, without phonons or spin–orbit coupling, but for the values that name the coupling", "program": "dft", "known_error": "In our tests on 56 compounds of Tl, Pb or Bi, HSE06 without spin–orbit coupling missed the measured gap by 0.5 eV on average, and was usually too wide."}, "notes": ["The change that spin–orbit coupling makes to the gap is from HSE06 made self-consistent with it.", "In our tests on 16 gaps under 4 eV, HSE06 with the coupling was 0.2 eV narrower than measured on average, and it can be 1 eV narrower in an ionic crystal."], "caution": "The crystal's structure or ground state is in some doubt; see the notes after the results.", "structure": {"cell": {"a": 3.911, "c": 15.735}, "sites": [["Bi", "1a", 0, 0, 0], ["Bi", "1a", 0, 0, 0.4646], ["Bi", "1b", 0.5, 0.5, 0.1581], ["Bi", "1b", 0.5, 0.5, 0.6232], ["O", "2c", 0.5, 0, 0.0791], ["O", "2c", 0.5, 0, 0.5439], ["I", "1a", 0, 0, 0.742], ["Cl", "1a", 0, 0, 0.2423], ["Cl", "1b", 0.5, 0.5, 0.3805], ["Cl", "1b", 0.5, 0.5, 0.9151]], "relaxed_in": "r²SCAN+rVV10", "starting_structure": "a calculated one, made by putting other elements into a structure from the Materials Project or the Crystallography Open Database and relaxing it with the learned potential PET-OMat"}, "values": {"band_gap_eV": 2.41, "gap_type": "indirect", "valence_top_at": "X", "conduction_bottom_at": "Γ", "least_direct_gap_eV": 3.0, "least_direct_gap_at": "Γ", "band_gap_with_spin_orbit_eV": 1.96, "least_direct_gap_with_spin_orbit_eV": 2.29}, "measured": ["Measured on Bi4Cl3IO4 (alloy, P4/nmm): band gap 2.24 eV (optical absorption edge)."], "ground_state": {"method": "r²SCAN+rVV10", "program": "dft", "energy_above_hull_meV_per_atom": 7, "band_gap_eV": 1.94, "band_gap_with_spin_orbit_eV": 1.52, "magnetic_order": "none"}, "notes_on_the_results": {"notes": ["The remaining notes are on the crystal's structure and ground state.", "The crystal's relaxation moved far from the starting structure."]}, "run_times": {"this_property": ["HSE06 single point with band energies, 2 runs (12 atoms): 15 s (18 k-points, bands at 3 k-points) and 17 s (36 k-points, bands at 2 k-points) on 16 vCPUs (AMD EPYC).", "HSE06+SOC single point with band energies (12 atoms, 18 k-points, bands at 3 k-points): 1.8 min on 16 vCPUs (AMD EPYC).", "Together these used 38 vCPU-minutes."]}}